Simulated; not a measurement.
{"reaction": "BH2(SiH3) → BH + SiH4", "what": "Reductive elimination of H–SiH3 from (silyl)borane, in the gas", "ligands": {"SiH3": "silyl"}, "about": "Each species is calculated as one uncharged molecule in vacuum, in its lowest form found, whatever its form in a real solid, liquid or vapour. Molecules are chosen to fill series, and some have never been made.", "series": ["Reductive elimination of H–SiH3 from MH2(SiH3), in the gas", "Reductive elimination of H–X from BH2X, in the gas"], "method": {"program": "The DFT code, in Gaussian basis sets, with all electrons and scalar relativity (X2C).", "structures": "Shapes, conformers and spins were searched with the learned potential OrbMol-v2. The lowest few of each spin were then relaxed in PBE0-D3(BJ), which also gave the harmonic vibrations. That used x2c-TZVPPall on C and H, and the energies' basis on other atoms.", "energies": "Single points on those structures, each with a search for lower electronic states, in x2c-TZVPPall (quadruple zeta from K on) with added diffuse functions, and with no counterpoise correction. Open shells are unrestricted, and so is a singlet where that lowers it. Each species has the spin that is lowest in ωB97M-V, which is the main method. ωB97M(2) is a double hybrid.", "CCSD(T)": "On restricted Hartree–Fock orbitals, in x2c-TZVPPall, plus MP2's change on going to x2c-QZVPPall with added diffuse functions. Hf to Hg instead have cc-pwCVTZ-PP and cc-pwCVQZ-PP, with core potentials. The valence is correlated, with any shells just under it, and the rest is frozen. It isn't extrapolated to a complete basis.", "thermal_terms": "An ideal gas at 1 bar, of rigid rotors with PBE0-D3(BJ)'s unscaled harmonic vibrations. The entropy of modes under about 100 cm⁻¹ is damped by Grimme's formula. Only one conformer counts, so entropies and free energies of floppy molecules are rough. All the methods share these terms, and the spin–orbit shift.", "charges_and_bond_orders": "Intrinsic charges and spin populations come from the DFT code's own form of intrinsic atomic orbitals, and bond orders are Wiberg–Mayer indices in similar orbitals.", "spin_orbit_coupling": "Only degenerate radicals' first-order lowering is counted, from their PBE0 orbitals, or for a free atom from the DFT code's built-in PBE atom."}, "check_against_measurements": "This reaction counts as unchecked, as the check had too few cases like it. On 16 measured enthalpies of reductive elimination (of H2, CH4, SiH4 or a halogen, mostly from groups 13 and 14), ωB97M-V is off by a mean of 11 kJ/mol (3.7%), and passes the marks that were set beforehand.", "check_of_the_search": "Of 139 random reactions that were searched again, with 2.5 times the effort and other random starts, 0 of 263 species and 2 of 32 saddles came out over 4 kJ/mol lower. The largest fall in a barrier was 41 kJ/mol (13%). The reaction enthalpies moved by a mean of 0.1 kJ/mol (0.04%). That leaves out 1 whose repeat hadn't ended.", "doubts": ["Some of these results are doubtful; see the notes after them."], "products_less_reactants": {"enthalpy_at_298_K_kJ_per_mol": {"ωB97M-V": 320.3, "PBE0-D3(BJ)": 348.6, "r²SCAN-D4": 345.1, "ωB97M(2)": 323.1, "CCSD(T)": 304.1}, "agreement": "The 5 values agree on its sign. They span 45 kJ/mol, or 14% of ωB97M-V's.", "its_parts_kJ_per_mol": {"ωB97M-V electronic energy": 334.0, "spin–orbit shift": 0.0, "PBE0-D3(BJ) zero-point energy": -18.3, "heating to 298 K": 4.6}, "PBE0-D3(BJ)_entropy_at_298_K_J_per_mol_K": 105, "ωB97M-V_Gibbs_energy_at_1_bar_kJ_per_mol": {"298 K": 289, "500 K": 267, "700 K": 246}, "D3(BJ)_dispersion's_part_of_PBE0's_value_kJ_per_mol": 3.4}, "barrier": {"path": "One step, in the reactant's spin, in which a hydrogen moves from the centre to the ligand, which leaves. No other mechanism was searched, and one may be faster.", "no_result": "The learned potential OrbMol-v2 found a saddle point, but neither PBE0-D3(BJ) nor ωB97M-V gave one from it that joins these reactants and products. That doesn't show that there is none."}, "species": [{"species": "BH2(SiH3)", "name": "(silyl)borane", "formula": "H5BSi", "spin": "singlet", "starts_relaxed": {"by the learned potential": 24, "by DFT, until clearly higher": 4}, "in_PBE0-D3(BJ)": {"bonds_to_the_centre": [{"ligand": "H", "count": 2, "distances_Å": {"B–H": 1.195}, "bond_order": 0.99, "relaxed_force_constant_N_per_m": 373, "ligand's_intrinsic_charge_e": 0.05}, {"ligand": "SiH3", "count": 1, "distances_Å": {"B–Si": 2.008}, "bond_order": 1.03, "relaxed_force_constant_N_per_m": 208, "ligand's_intrinsic_charge_e": 0.12}], "angles_degrees": {"H–B–H": [118], "H–B–Si": [121]}, "centre's_charge_e": {"intrinsic": -0.21, "Bader": 0.67}, "dipole_moment_D": 0.36, "highest_filled_level_eV": -8.46, "orbital_gap_eV": 5.98, "zero_point_energy_kJ_per_mol": 113.7, "entropy_at_298_K_J_per_mol_K": 272, "strongest_harmonic_infrared_bands_[cm⁻¹,km/mol]": [[877, 121], [918, 68], [2212, 173], [2586, 78], [2672, 84]], "atoms_Å": "B 0.000 0.000 0.000; H -0.595 1.029 -0.126; H 0.751 -0.095 0.924; Si -0.327 -1.547 -1.237; H 0.830 -2.473 -1.358; H -1.453 -2.310 -0.616; H -0.758 -1.142 -2.602"}}, {"species": "BH", "name": "boron monohydride", "formula": "HB", "spin": "singlet", "spins_tried": ["singlet", "triplet"], "starts_relaxed": {"by the learned potential": 18, "by DFT, until clearly higher": 2}, "in_PBE0-D3(BJ)": {"bonds_to_the_centre": [{"ligand": "H", "count": 1, "distances_Å": {"B–H": 1.234}, "bond_order": 1.0, "relaxed_force_constant_N_per_m": 301, "ligand's_intrinsic_charge_e": 0.01}], "centre's_charge_e": {"intrinsic": -0.01, "Bader": 0.68}, "dipole_moment_D": 1.41, "highest_filled_level_eV": -6.81, "orbital_gap_eV": 4.51, "zero_point_energy_kJ_per_mol": 14.1, "entropy_at_298_K_J_per_mol_K": 172, "strongest_harmonic_infrared_bands_[cm⁻¹,km/mol]": [[2352, 261]], "atoms_Å": "B 0.000 0.000 0.000; H -0.679 0.553 0.870"}}, {"species": "SiH4", "name": "silane", "formula": "H4Si", "smiles": "[SiH4]", "spin": "singlet"}], "notes_on_the_results": {"doubts": ["The DFT code warned of BH in r²SCAN-D4 (unstable start), so that method's value is less sure."]}, "run_times": ["search over shapes, conformers and spins, with the learned potential OrbMol-v2, 3 runs (2 to 7 atoms): 10 to 21 s each on 4 vCPUs (AMD EPYC).", "PBE0-D3(BJ) relaxations and vibrations, in the DFT code, 3 runs (2 to 7 atoms): 10 to 50 s each on 4 vCPUs (AMD EPYC).", "single points in four functionals, with PBE0's charges and bond orders, in the DFT code, 3 runs (2 to 7 atoms): 12 to 21 s each on 4 vCPUs (AMD EPYC).", "CCSD(T) in a triple-zeta basis, and MP2 in a quadruple-zeta one, in the DFT code, 3 runs (2 to 7 atoms): 5 to 9 s each on 4 vCPUs (AMD EPYC).", "search for the saddle point, with the learned potential OrbMol-v2 (7 atoms): 52 s on 4 vCPUs (AMD EPYC).", "PBE0-D3(BJ) saddle search and vibrations, in the DFT code (7 atoms): 96 s on 4 vCPUs (AMD EPYC).", "ωB97M-V saddle search, relaxations and vibrations, in the DFT code (7 atoms): 77 s on 4 vCPUs (AMD EPYC)."]}